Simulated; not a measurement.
{"formula": "Li3Sr2TaN4", "space_group": "Pnnm", "property": "infrared spectrum", "method": {"name": "r²SCAN, from the harmonic vibrations at Γ and the Born charges", "program": "dft", "known_error": "In our tests of r²SCAN on 200 measured infrared and Raman lines of 41 crystals, half of the frequencies were within 1.6% and nine in ten within 7%, soft ones worst, but no intensity was compared with a measurement."}, "notes": ["By symmetry, the optical modes are 17Ag + 17B1g + 13B2g + 13B3g, seen in Raman spectra alone; 11B1u + 17B2u + 17B3u, seen in infrared spectra alone; and 12Au, seen in neither.", "Only a few kinds of bond are examined in naming a mode's motion, so it may also stretch others.", "The lines are at their harmonic, transverse frequencies. Stability away from Γ wasn't calculated. Intensities are areas, averaged over directions and for a mole of the formula as it's written. A relative one has the largest as 100, and is null where symmetry forbids the line. Brackets give the direction of the field that is absorbed. Only the main shares of the kinetic energy are given.", "The values leave out spin–orbit coupling.", "The remaining notes are on the crystal's structure and ground state.", "The gap in r²SCAN is typically 20 to 30% too narrow, by our tests."], "caution": "Some of these results are doubtful; see the notes after them.", "structure": {"cell": {"a": 8.683, "b": 8.973, "c": 6.977}, "sites": [["Li", "4g", 0.2043, 0.422, 0], ["Li", "8h", 0.0205, 0.3661, 0.2388], ["Sr", "4e", 0, 0, 0.2607], ["Sr", "4g", 0.2403, 0.7525, 0], ["Ta", "4g", 0.2864, 0.1373, 0], ["N", "4g", 0.0754, 0.2217, 0], ["N", "4g", 0.4534, 0.2827, 0], ["N", "8h", 0.1975, 0.5193, 0.2653]], "relaxed_in": "r²SCAN", "starting_structure": "a calculated one from the Materials Project"}, "values": {"infrared_active_lines": 45, "strongest_line_cm-1": 617, "its_intensity_km_per_mol": 1676, "total_intensity_km_per_mol": 8071, "highest_polar_longitudinal_frequency_cm-1": 823, "lines": [{"frequency_cm-1": 55, "symmetry": "B2g", "relative_intensity": null, "raman_active": true, "kinetic_energy": "Sr 90%"}, {"frequency_cm-1": 62, "symmetry": "Au", "relative_intensity": null, "raman_active": false, "kinetic_energy": "Sr 51%, Ta 30%"}, {"frequency_cm-1": 64, "symmetry": "B3u (∥ a)", "relative_intensity": 0, "raman_active": false, "kinetic_energy": "Sr 81%"}, {"frequency_cm-1": 68, "symmetry": "B3g", "relative_intensity": null, "raman_active": true, "kinetic_energy": "Sr 96%"}, {"frequency_cm-1": 69, "symmetry": "Ag", "relative_intensity": null, "raman_active": true, "kinetic_energy": "Sr 86%"}, {"frequency_cm-1": 83, "symmetry": "B1u (∥ c)", "relative_intensity": 10, "raman_active": false, "kinetic_energy": "Sr 76%"}, {"frequency_cm-1": 92, "symmetry": "B2u (∥ b)", "relative_intensity": 0, "raman_active": false, "kinetic_energy": "Ta 46%, Sr 39%"}, {"frequency_cm-1": 93, "symmetry": "B3g", "relative_intensity": null, "raman_active": true, "kinetic_energy": "Ta 43%, Sr 26%, N 24%"}, {"frequency_cm-1": 94, "symmetry": "Ag", "relative_intensity": null, "raman_active": true, "kinetic_energy": "Sr 46%, Ta 41%"}, {"frequency_cm-1": 96, "symmetry": "B2u (∥ b)", "relative_intensity": 0, "raman_active": false, "kinetic_energy": "Sr 79%"}, {"frequency_cm-1": 99, "symmetry": "B2g", "relative_intensity": null, "raman_active": true, "kinetic_energy": "Ta 42%, Sr 37%, N 17%", "motion": "shifts TaN₄ groups"}, {"frequency_cm-1": 102, "symmetry": "Au", "relative_intensity": null, "raman_active": false, "kinetic_energy": "Sr 81%"}, {"frequency_cm-1": 106, "symmetry": "Ag", "relative_intensity": null, "raman_active": true, "kinetic_energy": "Ta 55%, Sr 29%", "motion": "shifts TaN₄ groups"}, {"frequency_cm-1": 111, "symmetry": "B1g", "relative_intensity": null, "raman_active": true, "kinetic_energy": "Sr 64%, Ta 28%"}, {"frequency_cm-1": 114, "symmetry": "B1u (∥ c)", "relative_intensity": 1, "raman_active": false, "kinetic_energy": "Sr 60%, N 27%"}, {"frequency_cm-1": 120, "symmetry": "B2u (∥ b)", "relative_intensity": 12, "raman_active": false, "kinetic_energy": "Sr 64%, Ta 23%"}, {"frequency_cm-1": 121, "symmetry": "B3u (∥ a)", "relative_intensity": 0, "raman_active": false, "kinetic_energy": "Sr 59%, Ta 26%"}, {"frequency_cm-1": 121, "symmetry": "B1g", "relative_intensity": null, "raman_active": true, "kinetic_energy": "Ta 50%, Sr 40%"}, {"frequency_cm-1": 122, "symmetry": "B3u (∥ a)", "relative_intensity": 6, "raman_active": false, "kinetic_energy": "Sr 77%, Ta 18%"}, {"frequency_cm-1": 122, "symmetry": "B2g", "relative_intensity": null, "raman_active": true, "kinetic_energy": "Sr 71%, Ta 23%"}, {"frequency_cm-1": 125, "symmetry": "Au", "relative_intensity": null, "raman_active": false, "kinetic_energy": "Sr 62%, Ta 26%"}, {"frequency_cm-1": 127, "symmetry": "Ag", "relative_intensity": null, "raman_active": true, "kinetic_energy": "Ta 53%, Sr 37%", "motion": "shifts TaN₄ groups"}, {"frequency_cm-1": 127, "symmetry": "B3g", "relative_intensity": null, "raman_active": true, "kinetic_energy": "Sr 73%, N 16%"}, {"frequency_cm-1": 131, "symmetry": "B1g", "relative_intensity": null, "raman_active": true, "kinetic_energy": "Sr 58%, Ta 35%"}, {"frequency_cm-1": 141, "symmetry": "B3u (∥ a)", "relative_intensity": 0, "raman_active": false, "kinetic_energy": "Ta 51%, Sr 39%"}, {"frequency_cm-1": 142, "symmetry": "B1g", "relative_intensity": null, "raman_active": true, "kinetic_energy": "Sr 48%, Ta 41%"}, {"frequency_cm-1": 149, "symmetry": "B2u (∥ b)", "relative_intensity": 0, "raman_active": false, "kinetic_energy": "Sr 77%"}, {"frequency_cm-1": 156, "symmetry": "B3g", "relative_intensity": null, "raman_active": true, "kinetic_energy": "Sr 78%, N 20%"}, {"frequency_cm-1": 160, "symmetry": "B2g", "relative_intensity": null, "raman_active": true, "kinetic_energy": "Sr 80%"}, {"frequency_cm-1": 176, "symmetry": "B3g", "relative_intensity": null, "raman_active": true, "kinetic_energy": "N 53%, Ta 29%"}, {"frequency_cm-1": 181, "symmetry": "B1u (∥ c)", "relative_intensity": 4, "raman_active": false, "kinetic_energy": "N 73%, Sr 20%", "motion": "turns TaN₄ groups"}, {"frequency_cm-1": 187, "symmetry": "B2u (∥ b)", "relative_intensity": 0, "raman_active": false, "kinetic_energy": "Sr 69%, Ta 19%"}, {"frequency_cm-1": 188, "symmetry": "B1g", "relative_intensity": null, "raman_active": true, "kinetic_energy": "Sr 74%, Ta 17%"}, {"frequency_cm-1": 192, "symmetry": "Ag", "relative_intensity": null, "raman_active": true, "kinetic_energy": "Sr 63%, N 15%"}, {"frequency_cm-1": 198, "symmetry": "B3u (∥ a)", "relative_intensity": 9, "raman_active": false, "kinetic_energy": "Sr 55%, Ta 19%, Li 18%"}, {"frequency_cm-1": 203, "symmetry": "B2g", "relative_intensity": null, "raman_active": true, "kinetic_energy": "N 64%, Li 17%", "motion": "turns TaN₄ groups"}, {"frequency_cm-1": 218, "symmetry": "B3u (∥ a)", "relative_intensity": 5, "raman_active": false, "kinetic_energy": "N 41%, Sr 30%, Li 27%"}, {"frequency_cm-1": 225, "symmetry": "Ag", "relative_intensity": null, "raman_active": true, "kinetic_energy": "Li 37%, N 32%, Sr 30%"}, {"frequency_cm-1": 236, "symmetry": "Au", "relative_intensity": null, "raman_active": false, "kinetic_energy": "N 69%, Ta 22%", "motion": "turns TaN₄ groups"}, {"frequency_cm-1": 243, "symmetry": "B3g", "relative_intensity": null, "raman_active": true, "kinetic_energy": "N 74%, Li 16%", "motion": "turns TaN₄ groups"}, {"frequency_cm-1": 245, "symmetry": "B2u (∥ b)", "relative_intensity": 1, "raman_active": false, "kinetic_energy": "N 66%, Li 23%", "motion": "turns TaN₄ groups"}, {"frequency_cm-1": 258, "symmetry": "B1g", "relative_intensity": null, "raman_active": true, "kinetic_energy": "N 75%", "motion": "turns TaN₄ groups"}, {"frequency_cm-1": 258, "symmetry": "B3u (∥ a)", "relative_intensity": 0, "raman_active": false, "kinetic_energy": "Li 48%, N 40%"}, {"frequency_cm-1": 268, "symmetry": "B2g", "relative_intensity": null, "raman_active": true, "kinetic_energy": "N 59%, Li 36%"}, {"frequency_cm-1": 274, "symmetry": "B2u (∥ b)", "relative_intensity": 11, "raman_active": false, "kinetic_energy": "N 43%, Li 36%"}, {"frequency_cm-1": 279, "symmetry": "Ag", "relative_intensity": null, "raman_active": true, "kinetic_energy": "N 76%, Li 23%", "motion": "turns TaN₄ groups"}, {"frequency_cm-1": 282, "symmetry": "B3g", "relative_intensity": null, "raman_active": true, "kinetic_energy": "Li 63%, N 33%"}, {"frequency_cm-1": 282, "symmetry": "B1g", "relative_intensity": null, "raman_active": true, "kinetic_energy": "Li 75%, N 18%"}, {"frequency_cm-1": 284, "symmetry": "Au", "relative_intensity": null, "raman_active": false, "kinetic_energy": "N 93%", "motion": "turns TaN₄ groups"}, {"frequency_cm-1": 300, "symmetry": "B2g", "relative_intensity": null, "raman_active": true, "kinetic_energy": "N 66%, Li 26%"}, {"frequency_cm-1": 306, "symmetry": "B2u (∥ b)", "relative_intensity": 1, "raman_active": false, "kinetic_energy": "Li 50%, N 39%"}, {"frequency_cm-1": 311, "symmetry": "B1u (∥ c)", "relative_intensity": 0, "raman_active": false, "kinetic_energy": "N 88%", "motion": "turns TaN₄ groups"}, {"frequency_cm-1": 324, "symmetry": "Ag", "relative_intensity": null, "raman_active": true, "kinetic_energy": "N 87%", "motion": "bends TaN₄ groups"}, {"frequency_cm-1": 330, "symmetry": "Au", "relative_intensity": null, "raman_active": false, "kinetic_energy": "N 55%, Li 44%"}, {"frequency_cm-1": 332, "symmetry": "B3u (∥ a)", "relative_intensity": 3, "raman_active": false, "kinetic_energy": "N 79%, Li 19%"}, {"frequency_cm-1": 333, "symmetry": "B2g", "relative_intensity": null, "raman_active": true, "kinetic_energy": "Li 62%, N 34%"}, {"frequency_cm-1": 340, "symmetry": "B3g", "relative_intensity": null, "raman_active": true, "kinetic_energy": "Li 91%"}, {"frequency_cm-1": 344, "symmetry": "B1g", "relative_intensity": null, "raman_active": true, "kinetic_energy": "N 91%", "motion": "bends TaN₄ groups"}, {"frequency_cm-1": 346, "symmetry": "B1u (∥ c)", "relative_intensity": 10, "raman_active": false, "kinetic_energy": "N 63%, Li 19%, Ta 18%", "motion": "bends TaN₄ groups"}, {"frequency_cm-1": 347, "symmetry": "B3u (∥ a)", "relative_intensity": 12, "raman_active": false, "kinetic_energy": "N 54%, Li 33%", "motion": "bends TaN₄ groups"}, {"frequency_cm-1": 351, "symmetry": "B2u (∥ b)", "relative_intensity": 0, "raman_active": false, "kinetic_energy": "Li 63%, N 35%"}, {"frequency_cm-1": 357, "symmetry": "B2u (∥ b)", "relative_intensity": 14, "raman_active": false, "kinetic_energy": "Li 47%, N 47%"}, {"frequency_cm-1": 359, "symmetry": "B2g", "relative_intensity": null, "raman_active": true, "kinetic_energy": "Li 55%, N 42%"}, {"frequency_cm-1": 363, "symmetry": "B1g", "relative_intensity": null, "raman_active": true, "kinetic_energy": "N 71%, Li 27%", "motion": "bends TaN₄ groups"}, {"frequency_cm-1": 366, "symmetry": "B3u (∥ a)", "relative_intensity": 16, "raman_active": false, "kinetic_energy": "N 58%, Li 41%"}, {"frequency_cm-1": 368, "symmetry": "B1u (∥ c)", "relative_intensity": 31, "raman_active": false, "kinetic_energy": "Li 64%, N 35%"}, {"frequency_cm-1": 372, "symmetry": "B3g", "relative_intensity": null, "raman_active": true, "kinetic_energy": "N 77%, Li 22%", "motion": "bends TaN₄ groups"}, {"frequency_cm-1": 390, "symmetry": "Ag", "relative_intensity": null, "raman_active": true, "kinetic_energy": "N 75%, Li 19%", "motion": "bends TaN₄ groups"}, {"frequency_cm-1": 390, "symmetry": "B2u (∥ b)", "relative_intensity": 4, "raman_active": false, "kinetic_energy": "N 90%", "motion": "bends TaN₄ groups"}, {"frequency_cm-1": 393, "symmetry": "Au", "relative_intensity": null, "raman_active": false, "kinetic_energy": "Li 75%, N 25%"}, {"frequency_cm-1": 402, "symmetry": "B3g", "relative_intensity": null, "raman_active": true, "kinetic_energy": "N 49%, Li 47%"}, {"frequency_cm-1": 411, "symmetry": "B2g", "relative_intensity": null, "raman_active": true, "kinetic_energy": "N 77%, Li 23%", "motion": "bends TaN₄ groups"}, {"frequency_cm-1": 412, "symmetry": "B1u (∥ c)", "relative_intensity": 0, "raman_active": false, "kinetic_energy": "Li 90%"}, {"frequency_cm-1": 415, "symmetry": "B3u (∥ a)", "relative_intensity": 0, "raman_active": false, "kinetic_energy": "N 60%, Li 36%", "motion": "bends TaN₄ groups"}, {"frequency_cm-1": 425, "symmetry": "B1g", "relative_intensity": null, "raman_active": true, "kinetic_energy": "Li 68%, N 31%"}, {"frequency_cm-1": 427, "symmetry": "Ag", "relative_intensity": null, "raman_active": true, "kinetic_energy": "Li 80%, N 17%"}, {"frequency_cm-1": 429, "symmetry": "B2g", "relative_intensity": null, "raman_active": true, "kinetic_energy": "Li 75%, N 25%"}, {"frequency_cm-1": 430, "symmetry": "B3u (∥ a)", "relative_intensity": 5, "raman_active": false, "kinetic_energy": "Li 67%, N 30%"}, {"frequency_cm-1": 432, "symmetry": "Au", "relative_intensity": null, "raman_active": false, "kinetic_energy": "N 65%, Li 33%", "motion": "bends TaN₄ groups"}, {"frequency_cm-1": 442, "symmetry": "Ag", "relative_intensity": null, "raman_active": true, "kinetic_energy": "Li 89%"}, {"frequency_cm-1": 450, "symmetry": "Au", "relative_intensity": null, "raman_active": false, "kinetic_energy": "Li 54%, N 44%"}, {"frequency_cm-1": 453, "symmetry": "B3g", "relative_intensity": null, "raman_active": true, "kinetic_energy": "N 52%, Li 45%"}, {"frequency_cm-1": 454, "symmetry": "B2u (∥ b)", "relative_intensity": 5, "raman_active": false, "kinetic_energy": "Li 55%, N 40%"}, {"frequency_cm-1": 455, "symmetry": "B1u (∥ c)", "relative_intensity": 8, "raman_active": false, "kinetic_energy": "Li 95%"}, {"frequency_cm-1": 457, "symmetry": "Au", "relative_intensity": null, "raman_active": false, "kinetic_energy": "Li 73%, N 25%"}, {"frequency_cm-1": 458, "symmetry": "B1g", "relative_intensity": null, "raman_active": true, "kinetic_energy": "N 64%, Li 36%"}, {"frequency_cm-1": 471, "symmetry": "B1g", "relative_intensity": null, "raman_active": true, "kinetic_energy": "Li 72%, N 25%"}, {"frequency_cm-1": 474, "symmetry": "Ag", "relative_intensity": null, "raman_active": true, "kinetic_energy": "N 68%, Li 27%", "motion": "bends TaN₄ groups"}, {"frequency_cm-1": 475, "symmetry": "B1u (∥ c)", "relative_intensity": 8, "raman_active": false, "kinetic_energy": "N 81%, Li 19%", "motion": "bends TaN₄ groups"}, {"frequency_cm-1": 494, "symmetry": "Ag", "relative_intensity": null, "raman_active": true, "kinetic_energy": "Li 88%"}, {"frequency_cm-1": 499, "symmetry": "B2u (∥ b)", "relative_intensity": 32, "raman_active": false, "kinetic_energy": "Li 85%"}, {"frequency_cm-1": 500, "symmetry": "B1g", "relative_intensity": null, "raman_active": true, "kinetic_energy": "Li 82%"}, {"frequency_cm-1": 516, "symmetry": "B3u (∥ a)", "relative_intensity": 3, "raman_active": false, "kinetic_energy": "Li 81%, N 17%"}, {"frequency_cm-1": 517, "symmetry": "Au", "relative_intensity": null, "raman_active": false, "kinetic_energy": "Li 98%"}, {"frequency_cm-1": 526, "symmetry": "B1u (∥ c)", "relative_intensity": 3, "raman_active": false, "kinetic_energy": "Li 90%"}, {"frequency_cm-1": 530, "symmetry": "B3u (∥ a)", "relative_intensity": 10, "raman_active": false, "kinetic_energy": "Li 93%"}, {"frequency_cm-1": 531, "symmetry": "B1g", "relative_intensity": null, "raman_active": true, "kinetic_energy": "Li 94%"}, {"frequency_cm-1": 533, "symmetry": "B3g", "relative_intensity": null, "raman_active": true, "kinetic_energy": "Li 97%"}, {"frequency_cm-1": 537, "symmetry": "B2u (∥ b)", "relative_intensity": 0, "raman_active": false, "kinetic_energy": "Li 95%"}, {"frequency_cm-1": 537, "symmetry": "Ag", "relative_intensity": null, "raman_active": true, "kinetic_energy": "Li 92%"}, {"frequency_cm-1": 541, "symmetry": "B2g", "relative_intensity": null, "raman_active": true, "kinetic_energy": "Li 93%"}, {"frequency_cm-1": 610, "symmetry": "Ag", "relative_intensity": null, "raman_active": true, "kinetic_energy": "N 86%", "motion": "stretches Ta–N antisymmetrically"}, {"frequency_cm-1": 617, "symmetry": "B3u (∥ a)", "relative_intensity": 100, "raman_active": false, "kinetic_energy": "N 86%", "motion": "stretches Ta–N antisymmetrically"}, {"frequency_cm-1": 625, "symmetry": "B2u (∥ b)", "relative_intensity": 3, "raman_active": false, "kinetic_energy": "N 86%", "motion": "stretches Ta–N antisymmetrically"}, {"frequency_cm-1": 657, "symmetry": "B3g", "relative_intensity": null, "raman_active": true, "kinetic_energy": "N 92%", "motion": "stretches Ta–N antisymmetrically"}, {"frequency_cm-1": 658, "symmetry": "B2g", "relative_intensity": null, "raman_active": true, "kinetic_energy": "N 91%", "motion": "stretches Ta–N antisymmetrically"}, {"frequency_cm-1": 659, "symmetry": "B1g", "relative_intensity": null, "raman_active": true, "kinetic_energy": "N 88%", "motion": "stretches Ta–N antisymmetrically"}, {"frequency_cm-1": 673, "symmetry": "B1u (∥ c)", "relative_intensity": 82, "raman_active": false, "kinetic_energy": "N 92%", "motion": "stretches Ta–N antisymmetrically"}, {"frequency_cm-1": 674, "symmetry": "Au", "relative_intensity": null, "raman_active": false, "kinetic_energy": "N 91%", "motion": "stretches Ta–N antisymmetrically"}, {"frequency_cm-1": 683, "symmetry": "B3u (∥ a)", "relative_intensity": 3, "raman_active": false, "kinetic_energy": "N 90%", "motion": "stretches Ta–N antisymmetrically"}, {"frequency_cm-1": 683, "symmetry": "Ag", "relative_intensity": null, "raman_active": true, "kinetic_energy": "N 88%", "motion": "stretches Ta–N antisymmetrically"}, {"frequency_cm-1": 690, "symmetry": "B2u (∥ b)", "relative_intensity": 63, "raman_active": false, "kinetic_energy": "N 89%", "motion": "stretches Ta–N antisymmetrically"}, {"frequency_cm-1": 727, "symmetry": "B1g", "relative_intensity": null, "raman_active": true, "kinetic_energy": "N 89%", "motion": "stretches Ta–N antisymmetrically"}, {"frequency_cm-1": 807, "symmetry": "Ag", "relative_intensity": null, "raman_active": true, "kinetic_energy": "N 99%", "motion": "stretches Ta–N symmetrically"}, {"frequency_cm-1": 810, "symmetry": "B2u (∥ b)", "relative_intensity": 0, "raman_active": false, "kinetic_energy": "N 98%", "motion": "stretches Ta–N symmetrically"}, {"frequency_cm-1": 820, "symmetry": "B3u (∥ a)", "relative_intensity": 1, "raman_active": false, "kinetic_energy": "N 97%", "motion": "stretches Ta–N symmetrically"}, {"frequency_cm-1": 826, "symmetry": "B1g", "relative_intensity": null, "raman_active": true, "kinetic_energy": "N 96%", "motion": "stretches Ta–N symmetrically"}]}, "ground_state": {"method": "r²SCAN", "program": "dft", "energy_above_hull_meV_per_atom": 0, "magnetic_order": "none"}, "notes_on_the_results": {"notes": ["The second strongest line, at 673 cm⁻¹, is 82% as strong as the strongest, so a small error could make them change places.", "The Born charges, as means over directions and each element's atoms, are 0.94 for Li, 2.47 for Sr, 2.64 for Ta and −2.60 for N. A line's dipole needn't follow from the mean Born charges, since their principal values run from 0.59 to 1.18 for Li, from 2.20 to 3.14 for Ta and from −4.24 to −1.86 for N."]}, "run_times": {"this_property": ["r²SCAN DFPT Γ-point phonons, permittivity and Born charges with their ground state (40 atoms, 36 k-points, further k-points of its own for the field's response): 3.5 min on 16 vCPUs (Intel Xeon)."]}}